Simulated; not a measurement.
{"material": "K(110) on ZrO₂(−111) (baddeleyite structure)", "family": "metal films on oxides and halides", "design": {"metal": "K(110)", "substrate": "ZrO2(-111)"}, "interface": "K(110) on ZrO₂(−111) (baddeleyite structure)", "metal_structure": "bcc", "model": "A clean film on a clean face, at 0 K. It is strained to a common cell with at least six of its atoms to a layer, and never to a smaller one or a multiple of that, even where the two lattices match, so it usually meets the face at many different sites. The work of adhesion is the work to part them, or twice the metal's surface energy if that is less. The contact angle follows from it by the Young–Dupré equation.", "method": "r²SCAN+rVV10 with PAW at 450 eV, in the DFT code. The learned potential PET-MAD searched for the face's reconstruction and the film's placing, and DFT relaxed the lowest that it found, with the ceramic's lower half held and the film's outer layers rigid. There is no dipole correction. Each material's crystal and surface energy, and an insulator's band edges, were calculated once beforehand, and aren't among this design's timed runs.", "check_against_measurements": {"summary": "The work of adhesion was compared with published wetting, mostly read at second hand (Harding 1970, Ogino 1973, Li 1992, Gladkikh 2015, and others). Nearly all is of liquid drops, whose works were divided by 0.78, the median ratio of the liquids' measured tensions to the calculated surface energies. On 46 pairs, changes were 0.73 J/m² off, against 0.84 for predicting none, but changes of substrate alone were no better than predicting none, and Fe, Co and Ni on silica came out about 1 J/m² too low. So the least change is supported only for a change of metal. A single contact angle, fitted to all pairs, does better, at 0.60. Pairs that reacted in the laboratory were left out, though some are allowed here, such as Ti on MgO. The angle was not scored, and the height and the barrier are unchecked. Three pairs that were found later, on Y₂O₃ and BaTiO₃, were missed by 0.4 to 0.6 J/m², and leave those figures nearly as they are. Only 16 of the listed crystals were compared, so the rest are unchecked, as are films of Sb, Bi and compounds.", "properties": {"work of adhesion": {"bar": "missed, with an error in a change of 0.73 J/m² where at most 0.45 was allowed, and 73% of signs right where 80% were needed", "least_change_taken_as_resolved": "0.8 J/m²"}}, "failed": {"a work of adhesion's change between two substrates": "an error in a change of 0.68 J/m², against a bar of 0.45 and 0.60 for predicting no change"}}, "warnings": ["A barrier below about 1 eV may be no barrier at all, since r²SCAN's Fermi level stops near its own conduction edge, which lies up to 0.8 eV below HSE06's."], "caution": "Some of these results are doubtful; see the notes after them.", "work_of_adhesion_J_per_m2": 0.26, "work_to_part_J_per_m2": 0.49, "work_to_part_before_sides_relax_J_per_m2": 0.73, "work_to_part_by_PET_MAD_J_per_m2": 0.52, "given_back_as_sides_relax_J_per_m2": {"film": 0.06, "ceramic": 0.18}, "contact_angle_degrees": 0, "metal_surface_energy_J_per_m2": 0.13, "ceramic_surface_energy_mean_of_both_faces_J_per_m2": 1.38, "first_layer_above_highest_ceramic_atom_angstrom": 1.86, "first_layer_to_nearest_ceramic_atom": {"K–O": {"least_angstrom": 2.61, "mean_angstrom": 2.71, "film_atoms": 7, "film_atoms_near_the_least": 7, "near_means_within_angstrom": 0.35}, "K–Zr": {"least_angstrom": 3.49, "mean_angstrom": 3.63, "film_atoms": 7, "film_atoms_near_the_least": 7, "near_means_within_angstrom": 0.35}}, "in_the_top_angstrom_of_a_cell_of_the_bare_face": "4 O and 1 Zr", "area_angstrom2": 133.0, "film_principal_strains": [0.0252, -0.0671], "angle_as_laid_between_film_shortest_in_plane_bond_and_face_shortest_repeat_degrees": 25.7, "k_mesh": [4, 2, 1], "electron_barrier_with_HSE06_edges_eV": 0.42, "ceramic_HSE06_gap_on_its_mesh_eV": 5.23, "barrier_range_over_the_middle_atoms_eV": 1.0, "barrier_definition": "The bulk's HSE06 conduction edge, lined up on the electrostatic potential at the slab's middle atoms, less the slab's r²SCAN+rVV10 Fermi level. The range is the span of those atoms' line-ups. That span is between single sites of a thin, relaxed slab, and isn't the mean's error. In 173 test designs the innermost atoms alone moved the mean by at most about 0.25 eV.", "bulk_HSE06_and_r2SCAN_edges_seconds_on_16_CPUs": 103, "crystals": ["ZrO₂ is indexed in P21/c, with a = 5.131 Å, b = 5.232 Å, c = 5.290 Å, β = 99.2°, as DFT relaxed it."], "structure_relaxed_by_PET_MAD": {"cell_angstrom": [[-3.5, 6.566, 0.0], [-16.764, -6.566, 0.0], [0.0, 0.0, 33.449]], "elements": ["O", "O", "O", "O", "O", "O", "O", "O", "O", "Zr", "Zr", "Zr", "O", "O", "O", "Zr", "Zr", "Zr", "Zr", "Zr", "Zr", "O", "O", "O", "Zr", "Zr", "Zr", "O", "O", "O", "O", "O", "O", "O", "O", "O", "O", "O", "O", "O", "O", "O", "O", "O", "O", "Zr", "Zr", "Zr", "O", "O", "O", "Zr", "Zr", "Zr", "Zr", "Zr", "Zr", "O", "O", "O", "Zr", "Zr", "Zr", "O", "O", "O", "O", "O", "O", "O", "O", "O", "O", "O", "O", "O", "O", "O", "O", "O", "O", "Zr", "Zr", "Zr", "O", "O", "O", "Zr", "Zr", "Zr", "Zr", "Zr", "Zr", "O", "O", "O", "Zr", "Zr", "Zr", "O", "O", "O", "O", "O", "O", "O", "O", "O", "K", "K", "K", "K", "K", "K", "K", "K", "K", "K", "K", "K", "K", "K", "K", "K", "K", "K", "K", "K", "K", "K", "K", "K", "K", "K", "K", "K"], "positions_angstrom": [[-11.781, 1.572, 5.5], [-5.027, 1.572, 5.5], [-15.036, -4.994, 5.5], [-8.807, 2.448, 5.938], [-2.052, 2.448, 5.938], [-12.062, -4.118, 5.938], [-6.785, -0.765, 6.017], [-3.531, 5.801, 6.017], [-13.54, -0.765, 6.017], [-6.798, 1.498, 6.373], [-16.807, -5.068, 6.373], [-13.553, 1.498, 6.373], [-6.641, 3.634, 6.358], [-16.65, -2.932, 6.358], [-9.896, -2.932, 6.358], [-8.654, 4.407, 6.643], [-18.663, -2.158, 6.643], [-11.909, -2.158, 6.643], [-5.319, 5.115, 6.913], [-15.328, -1.451, 6.913], [-8.573, -1.451, 6.913], [-3.784, -0.566, 6.698], [-17.293, -0.566, 6.698], [-10.539, -0.566, 6.698], [-10.41, 1.501, 6.938], [-3.656, 1.501, 6.938], [-13.665, -5.064, 6.938], [-10.614, 3.671, 7.44], [-3.859, 3.671, 7.44], [-13.868, -2.895, 7.44], [-8.41, 0.525, 7.634], [-1.655, 0.525, 7.634], [-15.164, 0.525, 7.634], [-12.379, 1.45, 7.989], [-5.624, 1.45, 7.989], [-15.634, -5.116, 7.989], [-8.408, 4.09, 8.623], [-18.417, -2.476, 8.623], [-11.662, -2.476, 8.623], [-5.605, 4.805, 9.0], [-15.614, -1.76, 9.0], [-8.859, -1.76, 9.0], [-10.139, 1.708, 9.226], [-3.384, 1.708, 9.226], [-13.394, -4.858, 9.226], [-6.884, -2.649, 9.546], [-3.63, 3.917, 9.546], [-13.639, -2.649, 9.546], [-6.666, -0.604, 9.634], [-3.412, 5.962, 9.634], [-13.421, -0.604, 9.634], [-8.634, 0.29, 9.808], [-1.88, 0.29, 9.808], [-15.389, 0.29, 9.808], [-12.12, 0.954, 9.969], [-5.365, 0.954, 9.969], [-15.375, -5.611, 9.969], [-7.328, 1.866, 10.212], [-17.341, -4.702, 10.214], [-14.087, 1.865, 10.224], [-7.127, 3.92, 10.211], [-17.137, -2.65, 10.211], [-10.384, -2.644, 10.21], [-3.821, -0.453, 10.618], [-17.328, -0.456, 10.61], [-10.58, -0.454, 10.614], [-11.88, 2.997, 10.809], [-5.128, 3.0, 10.817], [-15.136, -3.564, 10.82], [-9.091, 3.77, 11.194], [-2.341, 3.783, 11.203], [-12.349, -2.783, 11.2], [-1.603, -0.22, 11.862], [-15.101, -0.222, 11.857], [-8.373, -0.195, 11.863], [-12.314, 0.678, 12.226], [-5.577, 0.68, 12.23], [-15.582, -5.878, 12.224], [-6.868, 4.16, 12.394], [-16.878, -2.414, 12.393], [-10.117, -2.408, 12.393], [-3.582, -0.244, 12.837], [-17.103, -0.253, 12.804], [-10.362, -0.255, 12.832], [-10.178, 1.803, 13.134], [-3.427, 1.808, 13.073], [-13.429, -4.763, 13.059], [-12.156, 2.688, 12.836], [-5.42, 2.688, 12.848], [-15.422, -3.866, 12.858], [-8.822, 3.414, 13.121], [-2.071, 3.403, 13.132], [-12.068, -3.182, 13.123], [-7.365, -2.399, 13.517], [-4.116, 4.144, 13.6], [-14.116, -2.428, 13.621], [-3.926, 6.293, 13.431], [-13.95, -0.254, 13.44], [-7.194, -0.279, 13.428], [-7.215, 2.024, 13.846], [-17.212, -4.551, 13.851], [-13.927, 2.027, 13.835], [-5.163, -1.21, 13.954], [-18.669, -1.208, 13.94], [-11.927, -1.24, 13.935], [-2.196, -0.302, 14.409], [-15.726, -0.326, 14.376], [-8.967, -0.329, 14.404], [-8.311, 10.594, 16.447], [-8.254, 5.993, 16.616], [-12.247, 8.109, 16.395], [-12.926, 4.259, 16.26], [-17.525, 4.146, 16.533], [-17.51, -0.4, 16.448], [-4.635, 8.275, 16.59], [-3.285, 6.088, 20.433], [-7.173, 8.065, 20.484], [-11.038, 9.928, 20.435], [-11.386, 5.304, 20.355], [-15.36, 7.095, 19.697], [-15.71, 2.287, 20.201], [-19.698, 4.136, 20.478], [-8.944, 11.257, 24.201], [-9.339, 6.568, 24.201], [-13.233, 8.444, 24.201], [-13.628, 3.754, 24.201], [-17.523, 5.63, 24.201], [-17.918, 0.94, 24.201], [-5.049, 9.381, 24.201], [-3.299, 6.099, 27.949], [-7.194, 7.974, 27.949], [-11.089, 9.85, 27.949], [-11.484, 5.161, 27.949], [-15.378, 7.037, 27.949], [-15.773, 2.347, 27.949], [-19.668, 4.223, 27.949]]}, "structure_relaxed_by_DFT": {"cell_angstrom": [[-3.5, 6.566, 0.0], [-16.764, -6.566, 0.0], [0.0, 0.0, 33.449]], "elements": ["O", "O", "O", "O", "O", "O", "O", "O", "O", "Zr", "Zr", "Zr", "O", "O", "O", "Zr", "Zr", "Zr", "Zr", "Zr", "Zr", "O", "O", "O", "Zr", "Zr", "Zr", "O", "O", "O", "O", "O", "O", "O", "O", "O", "O", "O", "O", "O", "O", "O", "O", "O", "O", "Zr", "Zr", "Zr", "O", "O", "O", "Zr", "Zr", "Zr", "Zr", "Zr", "Zr", "O", "O", "O", "Zr", "Zr", "Zr", "O", "O", "O", "O", "O", "O", "O", "O", "O", "O", "O", "O", "O", "O", "O", "O", "O", "O", "Zr", "Zr", "Zr", "O", "O", "O", "Zr", "Zr", "Zr", "Zr", "Zr", "Zr", "O", "O", "O", "Zr", "Zr", "Zr", "O", "O", "O", "O", "O", "O", "O", "O", "O", "K", "K", "K", "K", "K", "K", "K", "K", "K", "K", "K", "K", "K", "K", "K", "K", "K", "K", "K", "K", "K", "K", "K", "K", "K", "K", "K", "K"], "positions_angstrom": [[-11.781, 1.572, 5.5], [-5.027, 1.572, 5.5], [-15.036, -4.994, 5.5], [-8.807, 2.448, 5.938], [-2.052, 2.448, 5.938], [-12.062, -4.118, 5.938], [-6.785, -0.765, 6.017], [-3.531, 5.801, 6.017], [-13.54, -0.765, 6.017], [-6.798, 1.498, 6.373], [-16.807, -5.068, 6.373], [-13.553, 1.498, 6.373], [-6.641, 3.634, 6.358], [-16.65, -2.932, 6.358], [-9.896, -2.932, 6.358], [-8.654, 4.407, 6.643], [-18.663, -2.158, 6.643], [-11.909, -2.158, 6.643], [-5.319, 5.115, 6.913], [-15.328, -1.451, 6.913], [-8.573, -1.451, 6.913], [-3.784, -0.566, 6.698], [-17.293, -0.566, 6.698], [-10.539, -0.566, 6.698], [-10.41, 1.501, 6.938], [-3.656, 1.501, 6.938], [-13.665, -5.064, 6.938], [-10.614, 3.671, 7.44], [-3.859, 3.671, 7.44], [-13.868, -2.895, 7.44], [-8.41, 0.525, 7.634], [-1.655, 0.525, 7.634], [-15.164, 0.525, 7.634], [-12.379, 1.45, 7.989], [-5.624, 1.45, 7.989], [-15.634, -5.116, 7.989], [-8.408, 4.09, 8.623], [-18.417, -2.476, 8.623], [-11.662, -2.476, 8.623], [-5.605, 4.805, 9.0], [-15.614, -1.76, 9.0], [-8.859, -1.76, 9.0], [-10.139, 1.708, 9.226], [-3.384, 1.708, 9.226], [-13.394, -4.858, 9.226], [-6.884, -2.649, 9.546], [-3.63, 3.917, 9.546], [-13.639, -2.649, 9.546], [-6.666, -0.604, 9.634], [-3.412, 5.962, 9.634], [-13.421, -0.604, 9.634], [-8.634, 0.29, 9.808], [-1.88, 0.29, 9.808], [-15.389, 0.29, 9.808], [-12.12, 0.954, 9.969], [-5.365, 0.954, 9.969], [-15.375, -5.611, 9.969], [-7.335, 1.866, 10.121], [-17.353, -4.701, 10.158], [-14.098, 1.871, 10.181], [-7.105, 3.908, 10.251], [-17.113, -2.662, 10.245], [-10.389, -2.636, 10.236], [-3.836, -0.465, 10.574], [-17.329, -0.457, 10.575], [-10.597, -0.461, 10.558], [-11.891, 2.996, 10.783], [-5.141, 2.987, 10.778], [-15.139, -3.579, 10.772], [-9.095, 3.717, 11.137], [-2.323, 3.832, 11.134], [-12.344, -2.74, 11.153], [-1.605, -0.256, 11.819], [-15.093, -0.27, 11.797], [-8.423, -0.102, 11.838], [-12.33, 0.692, 12.156], [-5.647, 0.647, 12.162], [-15.621, -5.896, 12.161], [-6.873, 4.138, 12.363], [-16.863, -2.441, 12.366], [-10.144, -2.421, 12.363], [-3.577, -0.252, 12.844], [-17.115, -0.275, 12.8], [-10.347, -0.247, 12.834], [-10.268, 1.799, 13.255], [-3.415, 1.792, 12.762], [-13.379, -4.778, 12.806], [-12.177, 2.685, 12.849], [-5.45, 2.623, 12.93], [-15.441, -3.935, 12.953], [-8.854, 3.403, 13.093], [-2.1, 3.354, 13.066], [-12.104, -3.206, 13.094], [-7.39, -2.357, 13.364], [-4.132, 4.106, 13.575], [-14.1, -2.436, 13.533], [-3.889, 6.27, 13.409], [-13.934, -0.271, 13.38], [-7.158, -0.26, 13.435], [-7.409, 2.014, 13.702], [-17.393, -4.578, 13.688], [-13.96, 2.014, 13.784], [-5.162, -1.268, 13.917], [-18.68, -1.254, 13.861], [-11.934, -1.22, 13.903], [-2.22, -0.324, 14.394], [-15.721, -0.343, 14.331], [-9.01, -0.399, 14.362], [-8.472, 10.763, 16.22], [-8.203, 6.163, 16.404], [-12.497, 8.072, 16.147], [-13.351, 4.287, 16.046], [-17.834, 4.452, 16.317], [-17.535, -0.06, 16.295], [-4.761, 8.282, 16.328], [-3.227, 5.97, 20.148], [-7.1, 7.949, 20.282], [-10.97, 9.76, 20.143], [-11.332, 5.075, 20.06], [-15.342, 6.938, 19.819], [-15.664, 2.247, 20.002], [-19.65, 4.029, 20.296], [-8.929, 11.257, 24.001], [-9.324, 6.567, 24.001], [-13.219, 8.443, 24.001], [-13.614, 3.754, 24.001], [-17.509, 5.63, 24.001], [-17.904, 0.94, 24.001], [-5.035, 9.381, 24.001], [-3.285, 6.098, 27.75], [-7.18, 7.974, 27.75], [-11.074, 9.85, 27.75], [-11.469, 5.161, 27.75], [-15.364, 7.036, 27.75], [-15.759, 2.347, 27.75], [-19.654, 4.223, 27.75]]}, "work_of_adhesion_is_capped": "The calculated work to part is larger than the metal's own work of cohesion, so the work of adhesion is the latter. The work to part is the interface's, and a margin of under about 0.1 J/m² doesn't settle which would break first.", "notes_on_the_results": {"warnings": ["The first layer's atoms have moved sideways against one another by 0.7 Å in rms, so that layer has turned or rearranged under the rest of the film, and the results are for that structure. In PET-MAD this placing takes 0.52 J/m² to part, against a median of 0.51 for all 16."]}, "run_times": ["search of a film's placings with PET-MAD (136 atoms): 102 s on 16 vCPUs (Intel Xeon).", "r²SCAN+rVV10 relaxation of a slab, 5 runs (28 to 136 atoms): 30 to 842 s each on 16 vCPUs (AMD EPYC, Intel Xeon).", "r²SCAN+rVV10 levels of a slab (136 atoms): 114 s on 16 vCPUs (AMD EPYC)."]}